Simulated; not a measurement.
{"formula": "Na2TlRhCl6", "space_group": "R3", "property": "Bader charges", "method": {"name": "r²SCAN+rVV10, with Bader's analysis of the density", "program": "our DFT code", "known_error": "In our tests on over 100 crystals, our DFT code's and VASP's mean charges of an element differed by 0.01 e in the median, and by about 0.3 e at most, in perchlorates, where our DFT code's match a calculation with all the electrons."}, "notes": ["A Bader charge is not an oxidation state: in a salt it's usually smaller, and in an alloy it also counts how the atoms share the space.", "Our own script averages the atoms' charges, and gives any maximum of the density on a bond between two like atoms of a non-metal or metalloid to those atoms.", "The values leave out spin–orbit coupling.", "The remaining notes are on the crystal's structure and ground state.", "In our tests on compounds of Rh, Ir, Pd, Pt or Au with oxygen or a halogen, the gap in r²SCAN+rVV10 was typically 30 to 50% narrower than HSE06's, which may itself be too wide."], "structure": {"cell": {"a": 6.811, "c": 18.701}, "sites": [["Na", "3a", 0, 0, 0], ["Na", "3a", 0, 0, 0.4761], ["Tl", "3a", 0, 0, 0.1874], ["Rh", "3a", 0, 0, 0.6675], ["Cl", "9b", -0.0078, 0.2824, 0.7392], ["Cl", "9b", 0.0354, 0.7438, 0.5919]], "relaxed_in": "r²SCAN+rVV10", "starting_structure": "a calculated one from the Alexandria database"}, "values": {"mean_charges_e": {"Na": 0.88, "Tl": 0.75, "Rh": 1.04, "Cl": -0.59}, "mean_basin_volumes_Å3": {"Na": 9.3, "Tl": 31.2, "Rh": 13.4, "Cl": 30.9}}, "ground_state": {"method": "r²SCAN+rVV10", "program": "our DFT code", "energy_above_hull_meV_per_atom": 67, "magnetic_order": "none"}, "run_times": {"this_property": ["Our DFT code, r²SCAN+rVV10 single point with Bader charges (10 atoms, 196 k-points): 67 s on 4 vCPUs (Intel Xeon)."]}}